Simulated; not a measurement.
{"formula": "ZnGaAlO4", "space_group": "Imma", "property": "elastic stiffness", "method": {"name": "r²SCAN, from the stresses under strains of about 1% with the atoms relaxed, at 0 K", "program": "dft", "known_error": "In our tests of r²SCAN on semiconductors and insulators without moments, the bulk modulus was typically 6% from the measured one (167 crystals), and the shear modulus 4%, mostly too high (57)."}, "notes": ["The constants are the independent ones, in Voigt's notation, with x along a and y in the plane of a and b.", "The first three moduli are a polycrystal's, as Hill's means of Reuss's and Voigt's bounds, and they give the sound speeds and the Debye temperature. The hydrostatic bulk modulus is a single crystal's, in the limit of zero pressure. The minimum conductivity is Cahill's estimate of what vibrations alone would carry in the same solid fully disordered, at high temperature, and isn't the crystal's.", "An elastically stable crystal can still have unstable vibrations.", "The remaining notes are on the crystal's structure and ground state.", "The gap in r²SCAN is typically 20 to 30% too narrow, by our tests."], "values": {"bulk_modulus_GPa": 204, "shear_modulus_GPa": 98.0, "young_modulus_GPa": 253, "poisson_ratio": 0.29, "elastically_stable": true, "elastic_constants_GPa": {"C11": 351, "C12": 91.4, "C13": 155, "C22": 365, "C23": 171, "C33": 289, "C44": 133, "C55": 132, "C66": 61.8}, "density_g_per_cm3": 5.44, "hydrostatic_bulk_modulus_GPa": 204, "bulk_modulus_bounds_GPa": [204, 205], "shear_modulus_bounds_GPa": [91.3, 105], "universal_anisotropy_index": 0.73, "bulk_over_shear_modulus": 2.09, "young_moduli_along_x_y_z_GPa": [268, 264, 171], "linear_compressibilities_along_x_y_z_per_TPa": [1.73, 1.55, 1.61], "longitudinal_sound_speed_km_per_s": 7.85, "transverse_sound_speed_km_per_s": 4.25, "mean_sound_speed_km_per_s": 4.74, "debye_temperature_K": 658, "minimum_lattice_thermal_conductivity_W_per_m_K": 2.0}, "structure": {"cell": {"a": 5.76, "b": 5.835, "c": 8.22}, "sites": [["Zn", "4e", 0, 0.25, 0.6266], ["Ga", "4a", 0, 0, 0], ["Al", "4c", 0.25, 0.25, 0.25], ["O", "8h", 0, 0.0309, 0.2414], ["O", "8i", 0.2298, 0.25, 0.0176]], "relaxed_in": "r²SCAN", "starting_structure": "a calculated one from the Alexandria database"}, "ground_state": {"method": "r²SCAN", "program": "dft", "energy_above_hull_meV_per_atom": 7, "magnetic_order": "none"}, "run_times": {"this_property": ["r²SCAN relaxation in a fixed cell for the elastic constants, 7 runs (14 atoms, 5×5×5 k-mesh): from 9 s (3 steps) to 22 s (5 steps) on 16 vCPUs (AMD EPYC), summing to 1.8 min."]}}